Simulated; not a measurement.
{"formula": "Pb5TeO8", "space_group": "P2_1/c", "property": "relaxed structure and formation energy", "method": {"name": "r²SCAN", "program": "dft", "known_error": "On oxides and halides in our tests, it missed measured formation enthalpies by 0.07 eV per atom and volumes by 1% on average. Its competing phases and elements may have used any of our builds. Put on one zero, their energies agreed within 0.13 meV per atom in nine of ten, but about one magnetic run in fifty ended in another state."}, "notes": ["A learned potential took the relaxation's first steps, and DFT finished it. No distortion of lower symmetry was looked for, except any that an order of spins or orbitals brings, so the crystal may be unstable against one.", "The values with spin–orbit coupling rest on a further run, with no atom moved. All the others leave it out. In our tests on four compounds of Pb, formation energies lay 0.12 eV per atom below measured enthalpies on average without the coupling, and 0.03 below with it.", "The hull is built from a list of measured and predicted phases of these elements, in the same method. Most of those were relaxed by a learned potential and then loosely by DFT, which in a few left the potential's cell as it was.", "Without spin–orbit coupling, which lowers free atoms of Tl, Pb, Bi and Po, the cohesive energy is too high.", "A label such as Pb1 counts that element's sites, in the structure's order.", "The formation energy is relative to fcc Pb, trigonal Te and O₂ molecules.", "Our list of phases has no other structure of this formula, so none was compared.", "The gap in r²SCAN is typically 20 to 30% too narrow, by our tests.", "With spin–orbit coupling a gap in r²SCAN is usually too narrow, so it needn't be nearer the real one than the gap without."], "caution": "Some of these results are doubtful; see the notes after them.", "values": {"formation_energy_eV_per_atom": -1.269, "energy_above_hull_meV_per_atom": 0, "cohesive_energy_eV_per_atom": 4.06, "band_gap_eV": 2.58, "gap_is_direct": false, "least_direct_gap_eV": 2.79, "density_g_per_cm3": 8.78, "volume_Å3_per_atom": 17.45, "magnetic_order": "none", "formation_energy_with_spin_orbit_eV_per_atom": -1.168, "band_gap_with_spin_orbit_eV": 2.42, "least_direct_gap_with_spin_orbit_eV": 2.64, "dimensions_of_bonding": 3, "is_polar": false, "nearest_neighbours_Å": {"Te–O": 1.9, "Pb–O": 2.21}, "neighbours": {"Pb1, Pb4 and Pb5": "5 O at 2.21 to 2.82 Å", "Pb2": "4 O (3 at 2.24 to 2.34 and 1 at 2.66 Å) [PbO₄, all to one side, with angles of 71 to 137°; 1 more O at 3.14 Å]", "Pb3": "4 O at 2.21 to 2.62 Å [PbO₄, all to one side, with angles of 65 to 132°]", "Te": "6 O at 1.90 to 1.98 Å [TeO₆ octahedron, angles 84 to 95°]", "O1": "4 Pb (2 at 2.21, 1 at 2.37 and 1 at 2.72 Å)", "O2, O3 and O8": "1 Te at 1.90 to 1.97 Å and 2 Pb at 2.34 to 2.66 Å", "O4": "4 Pb at 2.24 to 2.40 Å", "O5": "1 Te at 1.98 Å and 3 Pb (1 at 2.26, 1 at 2.56 and 1 at 2.78 Å)", "O6": "1 Te at 1.97 Å and 3 Pb (2 at 2.30 and 1 at 2.82 Å)", "O7": "1 Te at 1.95 Å and 3 Pb (1 at 2.34, 1 at 2.57 and 1 at 2.68 Å)"}, "shortest_distances_of_other_pairs_Å": {"Pb–Pb": 3.58}, "lowest_mixture_of_other_formulas": [{"formula": "Pb2TeO5", "space_group": "C2/c", "share_of_atoms": 0.571, "formation_energy_eV_per_atom": -1.255, "structure_is_from": "the Materials Project"}, {"formula": "PbO", "space_group": "P4/nmm", "share_of_atoms": 0.429, "formation_energy_eV_per_atom": -1.248, "structure_is_from": "the Materials Project"}], "energy_above_that_mixture_meV_per_atom": -17}, "structure": {"cell": {"a": 7.499, "b": 12.119, "c": 13.005, "beta": 124.24}, "sites": [["Pb", "4e", 0.09, 0.129, 0.2576], ["Pb", "4e", 0.2139, 0.1568, 0.5789], ["Pb", "4e", 0.2328, 0.6179, 0.6251], ["Pb", "4e", 0.2826, 0.1062, 0.9014], ["Pb", "4e", 0.3251, 0.6201, 0.9568], ["Te", "4e", 0.424, 0.6125, 0.2805], ["O", "4e", 0.0831, 0.5488, 0.7172], ["O", "4e", 0.1258, 0.6206, 0.1517], ["O", "4e", 0.2758, 0.0872, 0.0786], ["O", "4e", 0.3274, 0.0753, 0.4712], ["O", "4e", 0.3443, 0.5754, 0.3978], ["O", "4e", 0.4257, 0.0462, 0.75], ["O", "4e", 0.4403, 0.733, 0.8257], ["O", "4e", 0.4806, 0.1491, 0.3229]], "relaxed_in": "r²SCAN", "before_relaxation": {"source": "a calculated one from the Materials Project", "space_group": "P2_1/c", "cell": {"a": 7.599, "b": 12.271, "c": 13.161, "beta": 124.47}, "sites": [["Pb", "4e", 0.0882, 0.1282, 0.2576], ["Pb", "4e", 0.2148, 0.1547, 0.5799], ["Pb", "4e", 0.2263, 0.6201, 0.6228], ["Pb", "4e", 0.2851, 0.1075, 0.9], ["Pb", "4e", 0.3244, 0.6205, 0.9553], ["Te", "4e", 0.4279, 0.6137, 0.2815], ["O", "4e", 0.0806, 0.5503, 0.7169], ["O", "4e", 0.1283, 0.6195, 0.1507], ["O", "4e", 0.2704, 0.0925, 0.0753], ["O", "4e", 0.326, 0.0754, 0.4703], ["O", "4e", 0.3463, 0.5762, 0.3986], ["O", "4e", 0.4345, 0.0455, 0.7531], ["O", "4e", 0.4374, 0.7312, 0.8253], ["O", "4e", 0.4771, 0.1533, 0.3216]]}}, "notes_on_the_results": {"notes": ["Through its 4 to 5 O, each Pb shares edges with 2 to 5 Pb and 0 to 2 Te, and corners with 2 to 6 Pb (Pb–O–Pb 97 to 150°) and 0 to 3 Te. Through its 6 O, Te shares edges with 4 Pb, and corners with 7 Pb.", "The relaxed crystal is itself among the listed phases, one from the Materials Project, and the Materials Project or the COD lists a sample in its space group.", "No moments survive from a start with parallel spins.", "The band gap is indirect, from a point near k = (0.5, 0.28, 0) to Γ. The least direct gap lies at a point near k = (0.02, 0, −0.16). Here k is in the reciprocal axes of the conventional cell.", "Its band edges weren't searched for again with spin–orbit coupling, so its gap with that may be too wide."]}, "run_times": {"relaxation_and_ground_state": ["The learned potential PET-MAD, first guess at the structure, which DFT may not use (56 atoms): 16 s on 4 vCPUs (AMD EPYC).", "r²SCAN single point, 2 runs (56 atoms): 81 s (12 k-points, spin-polarised) and 97 s (54 k-points) on 4 vCPUs (Intel Xeon).", "r²SCAN relaxation (56 atoms, 12 k-points, 6 steps): 38 s on 16 vCPUs (AMD EPYC).", "r²SCAN single point with band energies, 3 runs (56 atoms, 12 k-points): from 31 s (bands at 31 k-points) to 64 s (bands at 53 k-points) on 16 vCPUs (AMD EPYC), summing to 2.1 min.", "r²SCAN single point (56 atoms, 8 k-points): 20 s on 4 vCPUs (AMD EPYC).", "r²SCAN+SOC single point with band energies (56 atoms, 8 k-points, bands at 14 k-points): 81 s on 16 vCPUs (Intel Xeon).", "Together these used 80 vCPU-minutes."]}}